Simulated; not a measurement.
{"step": "Rh(EtCp)(CO)2* → Rh(EtCp)(CO)* + CO*", "abbreviations": {"EtCp": "ethylcyclopentadienyl, C7H9"}, "face": "Rh(111)", "about": "Part of a network of reactions for the thermal atomic layer deposition of Rh on itself. The slab was cut from the crystal at rev-vdW-DF2's lattice (a = 3.811 Å), and is 6.6 Å thick, with its lowest 50% of atoms held. In rev-vdW-DF2's tests of this slab with Cl, CO and an adatom, a finer k-mesh than the energies' moved an energy of adsorption by up to 0.01 eV (0.6%), a wider cell (where the site was the same) by 0.04 eV (2.1%), and more held layers by 0.06 eV (3.0%), where the percentages are of those energies' mean size. The clean slab has no moment in rev-vdW-DF2, but r²SCAN+rVV10 has a magnetic state that is 3 meV an atom lower, which isn't used.", "method": "Plane-wave PAW DFT in our DFT code. rev-vdW-DF2 made the structures and vibrations, from starts that learned potentials proposed, and r²SCAN+rVV10, optB88-vdW and RPBE are single points on those structures. optB88-vdW is close kin to rev-vdW-DF2, so their agreement shows little, and RPBE has no dispersion, so it binds large fragments too weakly. A star marks what is adsorbed. Each fragment is alone in its cell on a clean face, where a film that grows is crowded and rough. Energies are electronic, with no zero-point energy unless they say so. The slab is Rh100, with its lowest 50 atoms held, in a cell of 1.57 nm² by 27.5 Å, with a dipole correction. Its k-mesh is 2×2 shifted for structures and 3×3 for energies, which are extrapolated from a Gaussian smearing of 0.2 eV. Each energy had a search for lower electronic states. rev-vdW-DF2's also tested for a magnet, and the other methods have spin only where it found one. Wavenumbers are with the slab held still, so by the reduced mass the stretch of a bond to one of its atoms is too low, by up to about half where that atom is much the lighter. Reactants and products are each at their lowest found, and apart, from runs that aren't among those timed here. For a metal complex that any cycle doses, a whole silane, H2, O2, O3 and N2O, that is only among the forms in which it lands from the gas. Free molecules and solids were relaxed in rev-vdW-DF2 too, in cells and meshes of their own, and each method has one cutoff for them and the slab. Atoms count as bonded within 1.22 times the sum of their covalent radii plus 0.1 Å, and hollows of different stacking aren't told apart.", "search": "The learned potential PET-MAD began 18 scans and 40 guesses with the bonds half made, and refined the lowest, which it also tried at 24 other places. Another learned potential climbed from 32 copies of the lowest tops. DFT tried 4 of the lowest paths, and a lower one may exist. Moves between sites and conformers are taken to be faster than the step. One calculator jumped between all these structures, which is the likely cause of any warning on its trajectory's energy.", "known_errors": ["Against 15 barriers of small molecules on Ru, Rh, Ir and NiAl, derived from measurements (three are those of functionals that match molecular beams, one of them RPBE), the mean absolute error was 0.41 eV (46% of the mean size) in rev-vdW-DF2, 0.50 (55%) in r²SCAN+rVV10, 0.35 (39%) in optB88-vdW and 0.16 (18%) in RPBE. On average rev-vdW-DF2 put the 7 from the gas 0.56 eV (77%) too low, the 5 splittings on the surface 0.29 eV (31%) too low and the 3 recombinations 0.28 eV (22%) too high. In rev-vdW-DF2, 29 differences between them of over 0.2 eV (0.87 on average) were 58% off, and 86% had the right sign. So rev-vdW-DF2 missed our pass mark (0.2 eV and 25%, with differences under 50% off and 85% right in sign). RPBE met it. Trends between faces are barely tested. No measured case had a halogen, a precursor or a large ligand, or was on Mo or a silicide.", "In all 26 whole reactions that were checked against tabulated enthalpies (of metal halides, carbonyls and RuO₄), all four methods put the way from the gaseous precursor to the film too far uphill, by a mean 1.6 to 1.9 eV a molecule (47% to 57% of the mean size). Their spread doesn't show this error, and how it's shared among the steps is unknown.", "A random 162 steps were searched again on PET-MAD alone, about three times as hard and from another seed. In rev-vdW-DF2 its top was over 0.1 eV lower (about 14% of a typical barrier) in 24, and that much higher in 11. Only 10 of the lower ones were converged saddles that lead to the products, and those were at most 0.5 eV lower.", "As a test of the program alone, VASP made r²SCAN+rVV10 single points on the same structures for 1099 steps of smaller fragments without spin. Its barriers differed from our DFT code's by a mean 0.004 eV (0.6% of their mean size), and by at most 0.03."], "outcome": "The top is a saddle that was converged on DFT's forces, with a negative curvature along its mode. DFT relaxations from its two sides gave the structures before and after it. Those could stop at 0.05 eV/Å, so either may be a shelf and no true minimum.", "top_above_the_reactants_eV": {"rev-vdW-DF2": 0.04, "r²SCAN+rVV10": 0.02, "optB88-vdW": 0.04, "RPBE": 0.1, "range": "0.08 eV, of values near zero (0.02 eV without RPBE)"}, "top_above_the_free_molecule_eV": {"rev-vdW-DF2": -3.33, "r²SCAN+rVV10": -3.87, "optB88-vdW": -3.37, "RPBE": -1.25, "range": "2.62 eV, 89% of their mean size (0.54 eV without RPBE)", "signs": "agree"}, "reaction_energy_eV": {"rev-vdW-DF2": -0.55, "r²SCAN+rVV10": -0.57, "optB88-vdW": -0.49, "RPBE": -0.53, "range": "0.08 eV, 15% of their mean size (0.08 eV without RPBE)", "signs": "agree"}, "rates": {"about": "By transition-state theory, at kT/h over the highest in free energy of the top and the two sides, with no tunnelling, diffusion or count of equivalent paths. Where two fragments meet, a constant is per site, and is to be multiplied by both coverages. The adsorbate's atoms vibrate harmonically on a rigid slab, with imaginary modes and those under 50 cm⁻¹ raised to that, which understates the entropy of what is loosely bound.", "°C": [200, 300, 400], "forward": {"rev-vdW-DF2_zero_point_change_to_the_top_eV": -0.03, "rev-vdW-DF2_prefactor_over_the_top_at_300_°C_per_s": "5.4e+12", "log10_rate_constant_per_s": {"rev-vdW-DF2": [12.6, 12.6, 12.7], "r²SCAN+rVV10": [12.8, 12.8, 12.8], "optB88-vdW": [12.6, 12.6, 12.7], "RPBE": [11.9, 12.1, 12.2], "range": [0.9, 0.7, 0.6], "range_without_RPBE": [0.2, 0.2, 0.1]}}, "backward": {"rev-vdW-DF2_zero_point_change_to_the_top_eV": 0.0, "rev-vdW-DF2_prefactor_over_the_top_at_300_°C_per_s": "3.8e+12", "log10_rate_constant_per_s": {"rev-vdW-DF2": [6.3, 7.4, 8.2], "r²SCAN+rVV10": [6.3, 7.4, 8.1], "optB88-vdW": [6.9, 7.9, 8.6], "RPBE": [5.8, 7.0, 7.8], "range": [1.1, 0.9, 0.8], "range_without_RPBE": [0.6, 0.5, 0.5]}}, "from_the_gas": {"about": "Of an ideal gas that is trapped at every collision, and then either leaves or takes this step, on 15 sites a nm².", "collisions_per_site_and_s_at_10_Pa": [5100.0, 4600.0, 4300.0], "log10_chance_per_collision": {"rev-vdW-DF2": [0.0, 0.0, 0.0], "r²SCAN+rVV10": [0.0, 0.0, 0.0], "optB88-vdW": [0.0, 0.0, 0.0], "RPBE": [0.0, 0.0, 0.0], "range": [0.0, 0.0, 0.0], "range_without_RPBE": [0.0, 0.0, 0.0]}}}, "in_rev-vdW-DF2": {"apart": {"Rh(EtCp)(CO)2*": "Rh to 3 Rh; C to 1 Rh (×2)", "Rh(EtCp)(CO)*": "Rh to 3 Rh; C to 1 Rh", "CO*": "C to 3 Rh"}, "along_the_path": {"before": {"eV_against_the_top_on_the_structures_mesh": -0.04, "parting_Rh1–C20_Å": 2.11, "bonded": "Rh to 3 Rh; C to 1 Rh (×2)"}, "top": {"eV_against_the_top_on_the_structures_mesh": 0.0, "parting_Rh1–C20_Å": 2.46, "bonded": "Rh to 3 Rh; C to 1 Rh (×2)"}, "after": {"eV_against_the_top_on_the_structures_mesh": -0.55, "parting_Rh1–C20_Å": 3.6, "bonded": "Rh to 3 Rh; C to 1 Rh; C to 3 Rh"}}, "at_the_top": {"bonds_to_the_slab_Å": {"Rh1–Rh(s)": [2.58, 2.71, 2.76], "C18–Rh(s)": [1.94], "C20–Rh(s)": [1.86]}, "own_bonds_Å": {"C2–C6": 1.52, "Rh1–C9": 2.29, "C6–C9": 1.49, "Rh1–C10": 2.24, "C9–C10": 1.44, "Rh1–C12": 2.24, "C10–C12": 1.42, "Rh1–C14": 2.23, "C12–C14": 1.44, "Rh1–C16": 2.27, "C9–C16": 1.44, "C14–C16": 1.43, "Rh1–C18": 2.07, "C18–O19": 1.18, "Rh1–C20": 2.46, "C20–O21": 1.17}, "bader_charge_e": -0.04, "bader_charges_e": {"Rh1": 0.39, "C2": 0.02, "C6": 0.05, "C9": -0.06, "C10": -0.07, "C12": -0.07, "C14": -0.08, "C16": -0.08, "C18": 0.82, "O19": -1.11, "C20": 0.88, "O21": -1.12}, "work_function_eV": {"clean": 5.42, "with_it": 4.63}, "d_band_centre_of_the_bonded_atoms_when_clean_eV": -1.77, "largest_move_of_a_slab_atom_Å": 0.24, "wavenumbers_cm-1": "122i 32 48 53 55 71 89 106 123 151 164 221 224 246 274 283 320 337 364 386 416 424 455 490 543 548 616 741 799 806 811 878 885 904 969 1017 1026 1034 1044 1049 1186 1218 1230 1287 1329 1346 1361 1370 1395 1426 1441 1453 1787 1875 2740 2903 2916 2980 3008 3109 3142 3148 3163", "structure_Å": "Rh1 0.00 0.00 2.27; C2 -3.16 -2.24 3.43; H3 -3.41 -1.88 4.44; H4 -3.33 -1.41 2.72; H5 -3.87 -3.04 3.17; C6 -1.73 -2.75 3.35; H7 -1.58 -3.58 4.07; H8 -1.55 -3.22 2.35; C9 -0.68 -1.73 3.60; C10 -0.82 -0.48 4.30; H11 -1.77 -0.05 4.63; C12 0.46 0.12 4.46; H13 0.67 1.08 4.93; C14 1.41 -0.74 3.82; H15 2.48 -0.56 3.74; C16 0.72 -1.88 3.32; H17 1.18 -2.73 2.80; C18 -1.40 1.51 2.11; O19 -1.93 2.18 2.93; C20 1.75 1.70 1.99; O21 2.17 2.22 2.96; Rh(s) 0.08 -1.21 -0.01; Rh(s) -1.32 1.17 0.20; Rh(s) 1.46 1.17 0.24"}}, "notes": ["Whatever has over nine atoms other than H is in a wider cell than the rest. Each energy is taken against its own cell's clean slab."], "doubts": ["Some of these results are doubtful; see the notes after them."], "notes_on_the_results": {"doubts": ["On PET-MAD the molecule broke as it landed in 13 of 112 tries, so it probably also has a faster way to split than this one."]}, "run_times": ["a search for a fragment's poses with the learned potential PET-MAD (121 atoms): 2,122 s on 16 vCPUs (AMD EPYC).", "a search for a step's saddles with the learned potential PET-MAD (121 atoms): 798 s on 16 vCPUs (AMD EPYC).", "rev-vdW-DF2 search for a saddle and its ends in our DFT code, with the learned potential PET-MAD choosing the steps, 2 runs (121 atoms): 1,094 to 2,343 s each on 16 vCPUs (AMD EPYC).", "rev-vdW-DF2 relaxation of a slab in our DFT code (100 atoms): 59 s on 16 vCPUs (AMD EPYC).", "rev-vdW-DF2 single point on a slab in our DFT code, with a search for lower electronic states, 3 runs (100 to 121 atoms): 39 to 1,993 s each on 16 vCPUs (AMD EPYC).", "r²SCAN+rVV10 single point on a slab in our DFT code, with a search for lower electronic states, 2 runs (100 to 121 atoms): 298 to 525 s each on 16 vCPUs (AMD EPYC).", "optB88-vdW single point on a slab in our DFT code, with a search for lower electronic states, 2 runs (100 to 121 atoms): 86 to 187 s each on 16 vCPUs (AMD EPYC).", "RPBE single point on a slab in our DFT code, with a search for lower electronic states, 2 runs (100 to 121 atoms): 68 to 108 s each on 16 vCPUs (AMD EPYC).", "searches for saddles and their ends with a learned potential, and not DFT (121 atoms): 12 s on one shared H100.", "rev-vdW-DF2 force constants of an adsorbate by finite differences in our DFT code, 4 runs (121 atoms): 1,177 to 1,984 s each on 16 vCPUs (AMD EPYC, Intel Xeon)."]}